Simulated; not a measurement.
{"title": "Selective deposition: HfCp₂Cl₂ [dichlorobis(cyclopentadienyl)hafnium] on a layer of the inhibitor aniline on bare Ru(0001)", "layer": {"each_molecule_binds_by": "aniline → C₆H₆N* + ½ H₂", "molecules_in_the_full_cell": 3, "molecules_per_nm2": 1.9, "note": "The layer is taken as given here, whether or not it would form and last at a process's temperature."}, "notation": "A star marks what is bound to the surface, and an inhibitor's group is written as its formula in square brackets.", "series": [{"series": "Selective deposition: HfCp₂Cl₂ [dichlorobis(cyclopentadienyl)hafnium] on a layer of aniline on each surface", "what_changes": "the surface"}, {"series": "Selective deposition: each precursor on a layer of aniline on bare Ru(0001)", "what_changes": "the precursor"}, {"series": "Selective deposition: HfCp₂Cl₂ [dichlorobis(cyclopentadienyl)hafnium] on a layer of each inhibitor on bare Ru(0001)", "what_changes": "the inhibitor"}], "method": {"slab": "The slab was cut from the bulk crystal, with 4 atomic layers. The lowest 2 are held at the bulk's places. Its pattern was then repeated in a wider cell. Learned potentials proposed the layer's packing. For this record DFT relaxed all but the 50 held atoms of the slab's 139 (Ru₁₀₀C₁₈H₁₈N₃), in a periodic cell of 13.49 by 13.49 Å at 120° (1.57 nm²) that is 27.5 Å high. Those atoms and that height are the full layer's.", "dft": "Plane-wave PAW DFT, with a cutoff of 510 eV (around which the plane waves fade out), a 2×2 mesh of k-points shifted from Γ by 0.5 and 0.5 of a step, Gaussian smearing of 0.2 eV and a dipole correction. Each gas is one molecule in a box, at the same cutoff. Structures were converged on r²SCAN+rVV10's own forces, to 0.05 eV/Å, or at worst 0.1, unless a doubt says otherwise, by our optimiser, in which a learned potential only chooses the next point. Each energy is then a single point with a search for lower electronic states, magnetic ones included. The values in optB88-vdW and rev-vdW-DF2 are such single points on r²SCAN+rVV10's structures, and not those methods' own minima or saddles.", "search": "The structures were proposed by the potential PET-MAD (PET-MAD-S 1.6, learned from r²SCAN without spin), with D3(BJ) added. For binding, the whole precursor was dropped on the layer from up to 32 starts, and the lowest were briefly annealed with the layer. A reaction's own start counts as bound too, unless the potential's way in to it has a hump that would hinder it. A lower start behind such a hump is noted, or listed as a reaction if it binds by over 1.8 eV. Each search's energies count from the lowest, in DFT, of a few forms of the layer alone, among them any lower one that it had itself made. These reactions were searched, unless a note says otherwise: up to three sorts with the face itself, at the roomiest places that the layer leaves, and the likeliest of a few sorts of attack on the inhibitor. For each, the precursor was lowered into the layer from up to 32 starts, held with its bonds half made, and annealed. The lowest structures were climbed to saddles, or scanned along those bonds. Where the top was low, the precursor was also drawn back out by stages, to look for a higher point on its way in. DFT then converged the best path's top and its products, but didn't follow the path between them. A saddle has a negative curvature in DFT along the reacting bonds, and may have soft unstable motions besides. Where none was reached, the top is a structure that springs held, without the springs' energy, which can lie above or below the true saddle. Where the way in has a top too, the values are for the one whose free energy at 500 K is estimated to be higher, and each rate takes whichever is higher by its own method and temperature. A second learned potential also annealed some of the best structures, and its structure is used where DFT found that clearly lower. A lower pose or path, or another reaction altogether, may exist.", "states": "All of these are r²SCAN+rVV10's, unless a key names another method. An atom's number is its place in the cell, and a bonded neighbour is any atom within about 1.3 times the sum of the covalent radii, which at a saddle can be a mere contact. Energies count from the surface before the step, with any arriving gas far away. The dipole is the whole cell's, and is positive where its positive end is on top. The room above a site is the mean distance to the inhibitors' nearest heavy atom from points 1.5, 3 and 4.5 Å above it, each counted up to 6 Å. Positions are those of the precursor and the atoms that hold it, with the vacuum along +z.", "rates": "Rates are by transition-state theory, from each named method's energies on r²SCAN+rVV10's structures, with a value for each temperature. The spread is the range of the methods' logarithms. rev-vdW-DF2 and optB88-vdW are close kin, so their agreement shows little. Gases are ideal, with their translation, rigid rotation, symmetry number and spin. Estimated vibrations come from a rule of ours, which turns a gas's rigid motions into soft vibrations and is fitted to calculated ones, so their prefactors are only typical ones. On 919 calculated states, most of them outside that fit, it misses the free energy's thermal part by 12% on average (about 13-fold in a rate at 280 °C), and by far more with bulky ligands, so it's shifted to match a like calculated state where there is one. For a bulky precursor that is bonded or reacting on an insulator's layer, that shift instead comes from fits of ours to how tightly its structure is held, made on about 4,000 calculated states. With each face left out in turn, they miss those states' thermal part by 5% on average (about threefold in a rate at 250 °C). They're less sure in the most crowded states, and at a top that is no saddle. On a conductor's layer the same fits are used, and are less sure, since they were made on insulators. They're corrected there by half of their mean miss on the clean face, for that precursor or else for others. Every site is taken to cover 0.2 nm², to match the calculated one, to ignore its neighbours and to trap each molecule that strikes it while it's empty. Desorption follows from that by detailed balance. “At once” marks a constant over kT/h, about 10¹³ s⁻¹, where this theory fails and no spread is given. A reaction's rate is how fast an unreacted site is converted for good, if that were its only reaction. A product can fall back until its by-product leaves, or until a further step uses it up, which is assumed to take a second. Only the time that a site spends unreacted is counted, so a rate can exceed that step's. A reaction with no barrier, whose product lies below the bound molecule, is taken straight from the gas, with no wait as that molecule, so its rate is an upper limit. An H atom that splits off an arriving molecule on a metal is assumed not to return. The rate includes the wait for a molecule, so it can't exceed the collisions, and methods that all reach that limit may still differ on the barrier. Tunnelling, other conformers and a weakly bound molecule's free gliding are left out, so the spread isn't the whole error. These are single steps on an ideal face, and not rates of growth."}, "known_errors": ["This method's transition states missed our check against measurements: r²SCAN+rVV10 put 18 of 19, mostly of small molecules on silicon and metals, lower against the gas than experiments do, and was off by 0.38 eV on average (76% of their mean size, or 3.7 decades in a rate at 250 °C), and rev-vdW-DF2 by 0.30 eV (59%). A second check judged r²SCAN+rVV10's mean errors by pass marks that we fixed beforehand. Its measurements are mostly of small molecules, and its desorptions mostly of weakly bound ones, near 200 K. The 55 free-energy barriers to desorption from metals were 22% off, mostly too high, which passes, but is no better than guessing one value for all (rev-vdW-DF2 was 30% off, mostly too low, and misses). Without Au and Ag r²SCAN+rVV10's error is 32%, which would miss. The 31 on bare oxides and graphite were 18% off, which passes (rev-vdW-DF2 was 29% off, and misses). The 20 prefactors of desorption were 1.5 decades off, mostly too high, which only just passes, but is no better than guessing one value for all. The 16 free-energy barriers to a first reaction on metals were 26% off, mostly too low, which misses (rev-vdW-DF2 was 26% off, mostly too low, and misses). The 14 free-energy barriers to a layer's decomposition on metals were 51% off, mostly too high, which misses, and is no better than guessing one value for all (rev-vdW-DF2 was 50% off, and misses). The worst was four times too high, in a perfect layer that left its fragments no free site, and 3 more layers gave no value. The 10 chances that a precursor reacts at a collision were 4.2 decades off, too high in 8, which misses, and is no better than guessing one value for all (rev-vdW-DF2 was 4.0 decades off, too high in 8, and misses). About half of those references are our estimates from the dose that saturates a face, whereas the calculation is for its best site. The 12 chances that H₂ or CH₄ reacts at a collision with a metal were 1.6 decades off, too high in 12, which passes (rev-vdW-DF2 was 1.0 decades off, too high in 10, and passes). The 43 full layers' densities were 27% off, which misses. On metals the outcome was right for 42 of 43 molecules that react on heating, and 18 of 27 that leave whole, which misses. Another 5 of its slowest cases hadn't ended. No rate was checked for a precursor of Mo, Ru or Hf, on a native oxide, or for any precursor on a layer.", "The layer is one packing in a small periodic cell, on an ideal slab, and a missing molecule repeats in every cell. A real layer has a range of gaps, and boundaries and dirt, and can spread aside to make room. A co-reactant can also change it, as by hydrolysing a silane's remaining ligands. So these numbers don't say whether a real film grows. No barrier in a layer has been checked against a measurement.", "Forty cases on layers were searched again, from another seed and with twice the effort. In r²SCAN+rVV10, 76 bound states moved by 0.06 eV on average (5% of the binding), and three were lower by 0.2 to 0.9 eV. 126 reactions' tops moved by 0.15 eV (13% of their mean distance from the gas's level): 12 were lower by 0.2 to 1.3 eV, and 14 higher by 0.2 to 1.0. So the fastest rate at 250 °C moved over a hundredfold on 17 of 75 faces. Both searches share their potentials and their rules for sites, and can miss the same path.", "Outside the rates, energies are electronic ones, extrapolated to no smearing, with no zero-point, thermal or entropy terms and no spin–orbit coupling. They hold for this slab and coverage, and the slab's size wasn't varied for this case.", "These are calculated steps on ideal slabs, and no forecast of whether or where a film grows, even where the methods agree. A rule that we built on such steps called 22 of 50 published cases of selective deposition rightly (44%), where always saying “no selectivity” gets 25."], "on_the_full_layer": {"the_layer_alone": {"room_above_the_roomiest_site_Å": 3.2, "work_function_eV": 3.72, "dipole_e_Å": 1.22}, "binding": {"value": {"quantity": "adsorption energy of the whole precursor, which is negative where it binds", "eV": {"r²SCAN+rVV10": -1.05, "optB88-vdW": -1.05, "rev-vdW-DF2": -0.82}, "agreement": "The slab's 3 methods with dispersion agree on the sign, and span 0.23 eV, or 22% of r²SCAN+rVV10's value."}, "held_by": "bonding of its Cl to the face's Ru", "shortest_distances_Å": {"its Cl to the face's Ru": 2.76}, "height_of_its_Hf_above_the_undisturbed_layer's_highest_heavy_atom_Å": 2.7, "bader_charge_of_the_bound_molecule_e": -0.05}, "reactions": [{"sort": "scission of its Hf–Cl bond", "equation": "HfCp₂Cl₂ → Hf(C₅H₅)₂Cl* + Cl*", "outcome": "Its products didn't keep their bonds as DFT relaxed them."}, {"sort": "scission of one of its C–H bonds", "equation": "HfCp₂Cl₂ → C₁₀H₉Cl₂Hf* + H*, by C–H scission"}, {"sort": "an attack at the N that anchors the inhibitor, with a ligand going to the face's Ru", "equation": "[C₆H₆N]* + HfCp₂Cl₂ → Cl* + [C₆H₆N]Hf(C₅H₅)₂Cl*", "outcome": "DFT converged a saddle, which in the learned potential leads from the whole precursor to the products. On the way in between the inhibitors, the potential found no hump that lay above both its own top of the reaction and a level 1.1 eV under the gas.", "values": [{"quantity": "energy of the saddle, from the layer and the gas apart", "eV": {"r²SCAN+rVV10": -0.75, "optB88-vdW": -0.71, "rev-vdW-DF2": -0.51}, "agreement": "The slab's 3 methods with dispersion agree on the sign, and span 0.24 eV, or 32% of r²SCAN+rVV10's value."}, {"quantity": "barrier, from the bound precursor to the saddle", "eV": {"r²SCAN+rVV10": 0.3, "optB88-vdW": 0.34, "rev-vdW-DF2": 0.31}, "agreement": "The slab's 3 methods with dispersion span 0.04 eV, or 13% of r²SCAN+rVV10's value."}, {"quantity": "reaction energy with all the products on the surface, from the layer and the gas apart", "eV": {"r²SCAN+rVV10": -1.37, "optB88-vdW": -1.32, "rev-vdW-DF2": -1.13}, "agreement": "The slab's 3 methods with dispersion agree on the sign, and span 0.24 eV, or 18% of r²SCAN+rVV10's value."}], "states": [{"state": "the reaction's top", "energy_eV": -0.75, "lengths_Å": {"Hf140–N101": 2.38, "Hf140–Cl161": 2.81, "Cl161–Ru77": 2.47}, "height_of_its_Hf_above_the_undisturbed_layer's_highest_heavy_atom_Å": 2.1, "bonded_neighbours_Å": {"Ru77": "Cl161 2.47, 9 Ru at 2.57 to 2.75", "N101": "H108 1.02, C102 1.40, Ru78 2.34, Hf140 2.38", "Hf140": "N101 2.38, 10 C at 2.46 to 2.56, Cl162 2.51, Cl161 2.81", "Cl161": "Ru77 2.47, Ru97 2.78, Hf140 2.81"}, "bader_charges_e": {"Ru77": 0.08, "N101": -1.2, "Hf140": 2.25, "Cl161": -0.63}, "work_function_eV": 3.36, "dipole_e_Å": 1.53}, {"state": "the products on the surface", "energy_eV": -1.37, "lengths_Å": {"Hf140–N101": 2.13, "Hf140–Cl161": 4.79, "Cl161–Ru77": 2.56}, "height_of_its_Hf_above_the_undisturbed_layer's_highest_heavy_atom_Å": 2.9, "bonded_neighbours_Å": {"Ru77": "Cl161 2.56, 9 Ru at 2.57 to 2.77", "N101": "H108 1.03, C102 1.37, Hf140 2.13", "Hf140": "N101 2.13, Cl162 2.41, 10 C at 2.48 to 2.53", "Cl161": "Ru98 2.52, Ru97 2.52, Ru77 2.56"}, "bader_charges_e": {"Ru77": 0.05, "N101": -1.32, "Hf140": 2.27, "Cl161": -0.57}, "work_function_eV": 3.22, "dipole_e_Å": 1.66}]}], "not_searched": ["The clean face's reaction HfCp₂Cl₂ → Hf(C₅H₅)Cl₂* + C₅H₅* wasn't searched here."], "rates": {"celsius": [150, 250, 350], "gas_pressure_Pa": 10, "log10_collisions_with_a_site_per_second": [4.1, 4.1, 4.0], "the_whole_molecule": {"vibrations": "estimated", "entropy_of_adsorption_J_per_mol_K_at_250_C_and_1_bar": -200, "desorption": {"log10_prefactor_per_second_at_250_C": 18.3, "arrhenius_activation_energy_eV_at_250_C": {"r²SCAN+rVV10": 0.99, "rev-vdW-DF2": 0.76, "optB88-vdW": 0.99}, "log10_rate_constant_per_second": {"r²SCAN+rVV10": [6.4, 8.7, 10.2], "rev-vdW-DF2": [9.2, 10.9, 12.1], "optB88-vdW": [6.5, 8.7, 10.3], "spread": [2.8, 2.2, 1.9]}}, "log10_share_of_sites_taken_if_it_did_not_react": {"r²SCAN+rVV10": [-2.3, -4.6, -6.2], "rev-vdW-DF2": [-5.1, -6.9, -8.1], "optB88-vdW": [-2.3, -4.7, -6.2], "spread": [2.8, 2.3, 1.9]}}, "reactions": [{"equation": "HfCp₂Cl₂ → C₁₀H₉Cl₂Hf* + H*, by C–H scission"}, {"equation": "[C₆H₆N]* + HfCp₂Cl₂ → Cl* + [C₆H₆N]Hf(C₅H₅)₂Cl*, where the inhibitor's group is in square brackets", "note": "By r²SCAN+rVV10 at 150 °C its product mostly falls back, so its rate rests on the assumed further step, and would be higher if that is quicker.", "vibrations": "estimated", "over_its_transition_state_from_the_bound_molecule": {"log10_prefactor_per_second_at_250_C": 12.1, "log10_rate_constant_per_second": {"r²SCAN+rVV10": [8.7, 9.3, 9.8], "rev-vdW-DF2": [8.6, 9.3, 9.7], "optB88-vdW": [8.3, 9.0, 9.5], "spread": [0.4, 0.3, 0.3]}}, "log10_rate_per_site_per_second_if_it_were_the_only_reaction": {"r²SCAN+rVV10": [1.2, -1.8, -3.9], "rev-vdW-DF2": [-1.6, -4.1, -5.8], "optB88-vdW": [0.6, -2.3, -4.3], "spread": [2.8, 2.3, 1.9]}}]}}, "on_the_layer_with_one_molecule_missing": {"the_layer_alone": {"room_above_the_roomiest_site_Å": 4.9, "work_function_eV": 4.07, "dipole_e_Å": 0.94}, "binding": {"value": {"quantity": "adsorption energy of the whole precursor, which is negative where it binds", "eV": {"r²SCAN+rVV10": -1.68, "optB88-vdW": -1.39, "rev-vdW-DF2": -1.3}, "agreement": "The slab's 3 methods with dispersion agree on the sign, and span 0.38 eV, or 23% of r²SCAN+rVV10's value."}, "held_by": "bonding of its Cl to the face's Ru and bonding of its Hf to the face's Ru", "shortest_distances_Å": {"its Hf to the face's Ru": 3.1, "its Cl to the face's Ru": 2.43}, "height_of_its_Hf_above_the_undisturbed_layer's_highest_heavy_atom_Å": 0.8, "bader_charge_of_the_bound_molecule_e": -0.22}, "reactions": [{"sort": "scission of its Hf–Cl bond", "equation": "HfCp₂Cl₂ → Hf(C₅H₅)₂Cl* + Cl*", "outcome": "DFT converged a saddle. On the way in between the inhibitors, the potential found no hump that lay above both its own top of the reaction and a level 1.1 eV under the gas.", "doubts": ["Some of these results are doubtful; see the notes after them."], "values": [{"quantity": "energy of the saddle, from the layer and the gas apart", "eV": {"r²SCAN+rVV10": -1.67, "optB88-vdW": -1.33, "rev-vdW-DF2": -1.26}, "agreement": "The slab's 3 methods with dispersion agree on the sign, and span 0.41 eV, or 25% of r²SCAN+rVV10's value."}, {"quantity": "barrier, from the bound precursor to the saddle", "eV": {"r²SCAN+rVV10": 0.01, "optB88-vdW": 0.06, "rev-vdW-DF2": 0.04}, "agreement": "The slab's 3 methods with dispersion span 0.05 eV."}, {"quantity": "reaction energy with all the products on the surface, from the layer and the gas apart", "eV": {"r²SCAN+rVV10": -2.19, "optB88-vdW": -1.52, "rev-vdW-DF2": -1.63}, "agreement": "The slab's 3 methods with dispersion agree on the sign, and span 0.67 eV, or 31% of r²SCAN+rVV10's value."}], "states": [{"state": "the reaction's top", "energy_eV": -1.67, "lengths_Å": {"Hf127–Cl149": 3.02, "Hf127–Ru81": 2.99, "Cl149–Ru86": 2.49}, "height_of_its_Hf_above_the_undisturbed_layer's_highest_heavy_atom_Å": 0.7, "bonded_neighbours_Å": {"Ru81": "9 Ru at 2.56 to 2.74, Hf127 2.99", "Ru86": "Cl149 2.49, 9 Ru at 2.56 to 2.75", "Hf127": "10 C at 2.50 to 2.60, Cl148 2.59, Cl149 3.02, Ru81 2.99", "Cl149": "Ru86 2.49, Ru90 2.60, Hf127 3.02"}, "bader_charges_e": {"Ru81": -0.28, "Ru86": 0.08, "Hf127": 2.05, "Cl149": -0.63}, "work_function_eV": 3.33, "dipole_e_Å": 1.56}, {"state": "the products on the surface", "energy_eV": -2.19, "lengths_Å": {"Hf127–Cl149": 4.2, "Hf127–Ru81": 2.98, "Cl149–Ru86": 3.71}, "height_of_its_Hf_above_the_undisturbed_layer's_highest_heavy_atom_Å": 0.2, "bonded_neighbours_Å": {"Ru81": "C129 2.26, C128 2.37, 9 Ru at 2.69 to 2.76, Hf127 2.98", "Ru86": "9 Ru at 2.54 to 2.72", "Hf127": "C132 2.38, C139 2.52, C138 2.52, C142 2.53, C140 2.54, C141 2.56, C128 2.70, Cl148 2.49, Ru85 2.60, Ru81 2.98, Ru76 3.15", "Cl149": "Ru90 2.46, Ru94 2.57, Ru95 2.60"}, "bader_charges_e": {"Ru81": -0.02, "Ru86": 0.0, "Hf127": 1.96, "Cl149": -0.57}, "work_function_eV": 3.55, "dipole_e_Å": 1.36}], "positions_Å": {"the reaction's top": "Ru76 12.14 0.76 12.36; Ru81 10.82 3.08 12.33; Ru86 9.49 5.42 12.31; Ru90 12.14 5.48 12.32; Hf127 11.53 2.72 15.21; C128 9.39 3.42 16.41; C129 8.98 2.60 15.34; C130 9.48 1.30 15.56; C131 10.19 1.31 16.79; C132 10.10 2.61 17.32; H133 9.16 4.47 16.55; H134 8.31 2.89 14.53; H135 9.38 0.45 14.89; H136 10.70 0.47 17.23; H137 10.51 2.95 18.26; C138 13.39 4.45 15.57; C139 12.69 4.28 16.78; C140 12.99 2.99 17.28; C141 13.83 2.34 16.36; C142 14.07 3.24 15.29; H143 13.41 5.33 14.94; H144 12.07 5.03 17.26; H145 12.65 2.56 18.21; H146 14.21 1.34 16.45; H147 14.73 3.07 14.44; Cl148 12.32 0.30 14.75; Cl149 10.69 5.52 14.48"}, "notes_on_the_results": {"doubts": ["Its saddle wasn't followed down to the reactants and the products."]}}, {"sort": "the reaction of a pose as DFT relaxed it", "equation": "HfCp₂Cl₂ → its products* (Hf–Cl parted)", "outcome": "A pose that the learned potential had reached from the gas, with springs keeping the precursor whole, reacted as DFT relaxed it. No barrier before that pose was searched for.", "values": [{"quantity": "reaction energy with all the products on the surface, from the layer and the gas apart", "eV": {"r²SCAN+rVV10": -2.08, "optB88-vdW": -1.56, "rev-vdW-DF2": -1.58}, "agreement": "The slab's 3 methods with dispersion agree on the sign, and span 0.52 eV, or 25% of r²SCAN+rVV10's value."}], "states": [{"state": "the products on the surface", "energy_eV": -2.08, "height_of_its_Hf_above_the_undisturbed_layer's_highest_heavy_atom_Å": 0.5, "bonded_neighbours_Å": {"Hf127": "10 C at 2.50 to 2.64, Cl148 2.52, Ru85 2.71"}, "bader_charges_e": {"Hf127": 2.02}, "work_function_eV": 3.44, "dipole_e_Å": 1.47}]}], "not_searched": ["No further reaction was searched, since in the learned potential the precursor reacts freely with the face itself."], "rates": {"celsius": [150, 250, 350], "gas_pressure_Pa": 10, "log10_collisions_with_a_site_per_second": [4.1, 4.1, 4.0], "the_whole_molecule": {"vibrations": "estimated", "entropy_of_adsorption_J_per_mol_K_at_250_C_and_1_bar": -205, "desorption": {"log10_prefactor_per_second_at_250_C": 18.6, "arrhenius_activation_energy_eV_at_250_C": {"r²SCAN+rVV10": 1.62, "rev-vdW-DF2": 1.24, "optB88-vdW": 1.33}, "log10_rate_constant_per_second": {"r²SCAN+rVV10": [-0.8, 3.0, 5.4], "rev-vdW-DF2": [3.8, 6.6, 8.5], "optB88-vdW": [2.7, 5.8, 7.8], "spread": [4.6, 3.6, 3.1]}}, "log10_share_of_sites_taken_if_it_did_not_react": {"r²SCAN+rVV10": [0.0, 0.0, -1.4], "rev-vdW-DF2": [-0.2, -2.6, -4.5], "optB88-vdW": [0.0, -1.7, -3.8], "spread": [0.2, 2.6, 3.1]}}, "reactions": [{"equation": "HfCp₂Cl₂ → Hf(C₅H₅)₂Cl* + Cl*", "note": "By r²SCAN+rVV10 at 350 °C its product mostly falls back, so its rate rests on the assumed further step, and would be higher if that is quicker, as when its parts move apart on the metal or one of them desorbs.", "vibrations": "estimated", "over_its_transition_state_from_the_bound_molecule": {"log10_prefactor_per_second_at_250_C": 12.7, "arrhenius_activation_energy_eV_at_250_C": {"rev-vdW-DF2": 0.02, "optB88-vdW": 0.04}, "log10_rate_constant_per_second": {"r²SCAN+rVV10": [12.8, 12.8, 12.8], "rev-vdW-DF2": [12.4, 12.5, 12.5], "optB88-vdW": [12.2, 12.3, 12.4], "spread": [0.6, 0.5, 0.4]}}, "log10_reverse_rate_constant_per_second": {"r²SCAN+rVV10": [6.6, 7.8, 8.6], "rev-vdW-DF2": [8.4, 9.2, 9.8], "optB88-vdW": [10.5, 10.9, 11.2], "spread": [3.9, 3.1, 2.6]}, "log10_rate_of_first_reaching_its_product_per_site_per_second": {"r²SCAN+rVV10": [4.1, 4.1, 4.0], "rev-vdW-DF2": [4.1, 4.1, 4.0], "optB88-vdW": [4.1, 4.1, 4.0], "spread": [0.0, 0.0, 0.0]}, "log10_rate_per_site_per_second_if_it_were_the_only_reaction": {"r²SCAN+rVV10": [4.1, 4.0, 2.7], "rev-vdW-DF2": [3.7, 0.7, -1.7], "optB88-vdW": [1.7, -0.3, -2.6], "spread": [2.4, 4.3, 5.3]}}, {"equation": "HfCp₂Cl₂ → its products* (Hf–Cl parted)", "note": "No barrier was found on the path to its product. By r²SCAN+rVV10 at 350 °C its product mostly falls back, so its rate rests on the assumed further step, and would be higher if that is quicker.", "vibrations": "estimated", "log10_rate_of_first_reaching_its_product_per_site_per_second": {"r²SCAN+rVV10": [4.1, 4.1, 4.0], "rev-vdW-DF2": [4.1, 4.1, 4.0], "optB88-vdW": [4.1, 4.1, 4.0], "spread": [0.0, 0.0, 0.0]}, "log10_rate_per_site_per_second_if_it_were_the_only_reaction": {"r²SCAN+rVV10": [4.1, 4.0, 1.7], "rev-vdW-DF2": [3.6, 0.1, -2.3], "optB88-vdW": [3.3, -0.1, -2.5], "spread": [0.8, 4.1, 4.2]}}]}}, "run_times": ["annealing of the layer with the learned potential PET-MAD and D3(BJ), 2 runs (126 to 139 atoms): 431 to 497 s each on 16 vCPUs (AMD EPYC).", "search for the precursor's poses on the layer with the learned potential PET-MAD and D3(BJ), 2 runs (149 to 162 atoms): 872 to 1,163 s each on 16 vCPUs (AMD EPYC).", "search for the precursor's reaction in the layer with the learned potential PET-MAD and D3(BJ), 4 runs (149 to 162 atoms): 1,791 to 2,426 s each on 16 vCPUs (AMD EPYC, Intel Xeon).", "r²SCAN+rVV10 relaxation of a molecule in the DFT code, with the learned potential PET-MAD choosing the steps (23 atoms): 28 s on 16 vCPUs (AMD EPYC).", "r²SCAN+rVV10 single point of a molecule in the DFT code, with a search for lower electronic states (23 atoms): 35 s on 16 vCPUs (AMD EPYC).", "r²SCAN+rVV10 relaxation, with the learned potential PET-MAD choosing the steps, 16 runs (126 to 162 atoms): 83 to 2,354 s each on 16 vCPUs (AMD EPYC, Intel Xeon).", "anneals by molecular dynamics, and relaxations with a learned potential, and not DFT, 8 runs (149 to 162 atoms): 116 to 206 s each on one shared H100.", "r²SCAN+rVV10 single point, with a search for lower electronic states, 11 runs (126 to 162 atoms): 1,426 to 5,431 s each on 16 vCPUs (AMD EPYC, Intel Xeon).", "r²SCAN+rVV10 search for a saddle in the DFT code, with the learned potential PET-MAD choosing the steps, 6 runs (149 to 162 atoms): 445 to 1,068 s each on 16 vCPUs (AMD EPYC, Intel Xeon).", "rev-vdW-DF2 single point, with a search for lower electronic states, 11 runs (126 to 162 atoms): 609 to 2,521 s each on 16 vCPUs (AMD EPYC, Intel Xeon).", "optB88-vdW single point, with a search for lower electronic states, 11 runs (126 to 162 atoms): 582 to 2,696 s each on 16 vCPUs (AMD EPYC, Intel Xeon).", "rev-vdW-DF2 single point of a molecule in the DFT code, with a search for lower electronic states (23 atoms): 33 s on 16 vCPUs (AMD EPYC).", "optB88-vdW single point of a molecule in the DFT code, with a search for lower electronic states (23 atoms): 31 s on 16 vCPUs (AMD EPYC)."]}